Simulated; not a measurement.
{"formula": "Ca2Zn(BO3)2", "space_group": "C2/m", "property": "elastic stiffness", "method": {"name": "r²SCAN, from the stresses under strains of about 1% with the atoms relaxed, at 0 K", "program": "dft", "known_error": "In our tests of r²SCAN on semiconductors and insulators without moments, the bulk modulus was typically 6% from the measured one (167 crystals), and the shear modulus 4%, mostly too high (57)."}, "notes": ["The constants are the independent ones, in Voigt's notation, with x along a and y in the plane of a and b.", "The remaining notes are on the crystal's structure and ground state.", "The gap in r²SCAN is typically 20 to 30% too narrow, by our tests."], "caution": "Some of these results are doubtful; see the notes after them.", "structure": {"cell": {"a": 8.758, "b": 5.039, "c": 5.874, "beta": 117.71}, "sites": [["Ca", "4i", 0.2033, 0, 0.6842], ["Zn", "2a", 0, 0, 0], ["B", "4i", 0.4515, 0, 0.2409], ["O", "4i", 0.2772, 0, 0.1387], ["O", "8j", 0.0449, 0.2658, 0.2912]], "relaxed_in": "r²SCAN", "starting_structure": "a calculated one from the Open Quantum Materials Database"}, "values": {"bulk_modulus_GPa": null, "shear_modulus_GPa": null, "young_modulus_GPa": null, "poisson_ratio": null, "elastically_stable": null, "elastic_constants_GPa": {"C11": 204, "C12": 84.4, "C13": 82.2, "C22": 296, "C23": 62.9, "C33": 185, "C44": 5.0, "C55": 53.7, "C66": 62.7, "C15": 6.3, "C25": -2.4, "C35": 2.3, "C46": 19.0}, "density_g_per_cm3": 3.81}, "ground_state": {"method": "r²SCAN", "program": "dft", "energy_above_hull_meV_per_atom": 44, "magnetic_order": "none"}, "notes_on_the_results": {"notes": ["No moduli are given, since a strain in the proportions ε₄ = 1, ε₆ = −0.3 costs too little to tell whether the crystal is mechanically stable."]}, "run_times": {"this_property": ["r²SCAN relaxation in a fixed cell for the elastic constants, 9 runs (11 atoms, 180 k-points): from 5 s (1 step) to 14 s (6 steps) on 16 vCPUs (AMD EPYC), summing to 98 s."]}}